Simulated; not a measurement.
{"formula": "Cu2FeSe4", "space_group": "Imma", "property": "altermagnetism and spin splitting", "method": {"name": "r²SCAN", "program": "The DFT code and BoltzTraP2 26.3.1", "known_error": "Its classing of a given order agreed with a second analysis for all 137 antiferromagnets in our tests, and r²SCAN overstated the largest splitting by 40% in the one metal that we set against photoemission (Yang et al., arXiv:2405.12575)."}, "notes": ["These values belong to the calculated collinear order, which may well not be the real one, and another order would have others.", "The remaining notes are on the crystal's structure and ground state.", "Without a U, r²SCAN can turn an insulating sulfide or selenide with moments into a metal, as r²SCAN did GaV₄S₈ in our tests, though most such metals had no gap in HSE06 either.", "r²SCAN can give a metal moments that are too large, or that the real one lacks, and can choose the wrong order."], "values": {"is_altermagnet": true, "largest_spin_moment_within_a_sphere_μB": 3.12, "wave_type": "d", "mean_splitting_in_the_top_1_eV_of_filled_states_eV": 0.063, "mean_splitting_in_the_bottom_1_eV_of_empty_states_eV": 0.051, "largest_splitting_in_those_filled_states_eV": 0.373, "largest_spin_polarisation_of_a_current_percent": null, "is_clearly_below_other_sorts_of_order": null, "best_other_order_less_best_altermagnet_meV_per_magnetic_atom": 15}, "structure": {"cell": {"a": 6.969, "b": 7.1, "c": 11.178}, "sites": [["Cu", "4a", 0, 0, 0], ["Cu", "4e", 0, 0.25, 0.608], ["Fe", "4c", 0.25, 0.25, 0.25], ["Se", "8h", 0, 0.0106, 0.2566], ["Se", "8i", 0.2288, 0.25, 0.0186]], "relaxed_in": "r²SCAN", "starting_structure": "a calculated one from the Alexandria database"}, "ground_state": {"method": "r²SCAN", "program": "dft", "energy_above_hull_meV_per_atom": 86, "magnetic_order": "antiferromagnetic"}, "notes_on_the_results": {"notes": ["In the calculated order, spins are opposed in all of the Fe–Fe pairs at 3.48 Å. The real crystal's pattern can be another.", "It is an altermagnet, of d-wave type. No translation or inversion takes one spin's atoms to the other's, but a twofold rotation does. So the two spins' bands are split, with a sign that changes across two surfaces through Γ. Of the orders that were searched, the best that isn't an altermagnet lies 15 meV per Fe higher. An order that alternates from cell to cell is no altermagnet. For each of the 4 distinct ways to double the cell, the one that is most like this order was also run, with no atom moved from this order's own relaxed structure. The lowest of those, which alternates across the (001) planes, lies 20 meV per Fe higher. The energy that is given for the best other order counts the lowest of the doubled cells too.", "The splittings leave out spin–orbit coupling, and are between each band and the same band of the other spin at its k-point. A mean splitting is over a mesh of 251 k-points that is skewed to keep off the planes where symmetry allows no splitting. The largest splitting found in the top 1 eV of the filled states is 0.37 eV, between −1.06 and −0.69 eV from the Fermi level, at a point near k = (0.16, 0.03, 0.87). Bands are paired in order of energy, which understates a splitting where they cross. By BoltzTraP2, at 300 K and with one relaxation time for both spins, a current is polarised by 3% at most, which is less than the k-mesh resolves. Here k is in the reciprocal axes of the conventional cell."]}, "run_times": {"this_property": ["r²SCAN single point with band energies (14 atoms, 300 k-points, bands at 125 k-points, spin-polarised): 1.7 min on 16 vCPUs (Intel Xeon).", "BoltzTraP2, band interpolation and Boltzmann transport for one spin (14 atoms, 11 bands, 202 irreducible k-points): 2 s on 16 vCPUs (AMD EPYC).", "r²SCAN single point, 5 runs (spin-polarised): from 15 s (14 atoms, 6×6×6 k-mesh) to 3.1 min (28 atoms, 108 k-points) on 16 vCPUs, summing to 8.0 min.", "Together these used 2.6 vCPU-hours."]}}